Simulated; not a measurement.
{"formula": "Y2Mo4O15", "space_group": "P2_1/c", "property": "the gap and the moments in a hybrid functional", "method": {"name": "a hybrid functional, starting from the crystal as relaxed in r²SCAN", "program": "dft", "settings": {"hybrid": "r2SCANh"}, "run_in": "r²SCANh", "as_run": ["The DFT code calculated the crystal as relaxed in r²SCAN, with no atom moved, in r²SCANh, which has 10% exact exchange at every range, with the rest of exchange and correlation from r²SCAN."], "in_general": "Bands and any moments are made self-consistent in the hybrid from the ground state's magnetic order, with atoms held and without spin–orbit coupling. The less a crystal screens, the more exact exchange it needs. In our tests against 125 nonmagnetic solids' measured gaps, HSE06 was mostly nearer where PBE0 gave under 5 eV, which averaged 0.5 too wide. PBE0 was nearer above. Beyond 6.5 eV both fell short. The DFT code gives the levels and the moments, and our own scripts find the band edges among them."}, "notes": ["The DFT code calculated the crystal as relaxed in r²SCAN, with no atom moved, in r²SCANh, which has 10% exact exchange at every range, with the rest of exchange and correlation from r²SCAN."], "structure": {"cell": {"a": 6.818, "b": 9.605, "c": 10.587, "beta": 105.27}, "sites": [["Y", "4e", 0.2892, 0.0231, 0.7246], ["Mo", "4e", 0.1196, 0.0962, 0.1551], ["Mo", "4e", 0.4195, 0.7435, 0.9893], ["O", "2a", 0, 0, 0], ["O", "4e", 0.0523, 0.0292, 0.2914], ["O", "4e", 0.1108, 0.2227, 0.6461], ["O", "4e", 0.2557, 0.6352, 0.3843], ["O", "4e", 0.2814, 0.6529, 0.0821], ["O", "4e", 0.3767, 0.0567, 0.1812], ["O", "4e", 0.3802, 0.168, 0.9006], ["O", "4e", 0.4791, 0.1266, 0.6039]], "relaxed_in": "r²SCAN", "starting_structure": "a measured one from the Crystallography Open Database"}, "values": {"band_gap_by_r²SCANh_in_eV": 4.58}, "notes_on_the_results": {"notes": ["Band gap (r²SCANh): 4.58 eV, indirect, from the zone-boundary point k = (0.5, 0, 0) to Γ. The least direct gap is 4.64 eV, at the zone-boundary point k = (0.5, 0, 0). r²SCAN's own gap is 3.76 eV, and its least direct gap is 3.82 eV. Here k is in the reciprocal axes of the conventional cell."]}, "run_times": {"this_calculation": ["r²SCANh single point with band energies (42 atoms, 12 k-points, bands at 7 k-points): 45 s on 32 vCPUs (AMD EPYC)."]}}